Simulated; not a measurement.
{"formula": "Ru2SnSi", "space_group": "P4/mmm", "property": "electric field gradients and quadrupole couplings", "method": {"name": "r²SCAN", "program": "dft", "known_error": "In our tests on 74 crystals, 83 quadrupole couplings of various elements lay typically 10% from the measured ones, and within 25% four times in five, though small ones can be far off."}, "notes": ["The gradients are for atoms at rest. Vzz is the tensor's principal value of largest size. A coupling is the size of eQVzz/h, for the isotope's tabulated quadrupole moment Q (Stone, IAEA, INDC(NDS)-0833, 2021).", "Spin–orbit coupling is left out, which can move the gradients at and beside Sn. In our tests it moved some heavy elements' by next to nothing, and Bi's in Bi₂Se₃ by over half."], "caution": "Some of these results are doubtful; see the notes after them.", "values": {"sites": {"Ru": {"Vzz_1e21_V_per_m2": 2.03, "asymmetry": 0.0, "Vzz_axis": "along c (towards a neighbouring Ru)", "isotope": "101Ru", "quadrupole_coupling_size_MHz": 22.6, "highest_NQR_line_MHz": 6.79}, "Sn": {"Vzz_1e21_V_per_m2": -5.37, "asymmetry": 0.0}, "Si": {"Vzz_1e21_V_per_m2": -0.63, "asymmetry": 0.0}}}, "structure": {"cell": {"a": 3.003, "c": 6.414}, "sites": [["Ru", "2g", 0, 0, 0.2824], ["Sn", "1c", 0.5, 0.5, 0], ["Si", "1d", 0.5, 0.5, 0.5]], "relaxed_in": "r²SCAN", "starting_structure": "a calculated one from the Alexandria database"}, "ground_state": {"method": "r²SCAN", "program": "dft", "energy_above_hull_meV_per_atom": 102, "magnetic_order": "none"}, "notes_on_the_results": {"notes": ["By Löwdin's projections, Ru's d orbitals hold 7.61 electrons, and dxy + dx²−y² − (dxz + dyz)/2 − dz² is −0.01, with z along the axis of Vzz. These counts move charge from anions to cations, so they compare only between sites with like neighbours, and to about 0.03 electron. A positive imbalance makes Vzz more positive, but uneven p orbitals, which aren't counted, often outweigh it.", "At Sn and Si, a coarser mesh of k-points may change the gradient by up to a quarter, or by 0.04 × 10²¹ V/m² where it is small."]}, "run_times": {"this_property": ["r²SCAN single point with electric field gradients (4 atoms, 17,496 k-points): 16 s on 16 vCPUs (Intel Xeon).", "r²SCAN single point with electric field gradients (4 atoms, 6,498 k-points): 27 s on 4 vCPUs (Intel Xeon).", "r²SCAN single point (4 atoms, 3,584 k-points): 24 s on 4 vCPUs (Intel Xeon).", "Together these used 7.7 vCPU-minutes."]}}